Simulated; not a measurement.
{"formula": "SnCl2·2H2O", "space_group": "P2_1/c", "property": "phonon spectrum", "method": {"name": "harmonic phonons by finite displacements in r²SCAN+rVV10", "program": "The DFT code for the forces and phonopy 4.13 for the interpolation, with our own scripts for the force constants and sums", "known_error": "In our tests of r²SCAN on insulators without moments, the highest optical frequency at Γ, without any longitudinal shift, was typically 1.3% from the measured one (91 crystals) and the entropy at 298 K 1.2% (62), with nine in ten within about 6 and 4%, but one soft polar mode was 30% too low."}, "notes": ["The force constants are from frozen waves at 8 distinct wavevectors, on a superlattice that is at least 14 Å across.", "The LO–TO splitting is from Born charges and ε∞ found by perturbation theory with r²SCAN.", "The optical frequencies at Γ are without the shift of the longitudinal modes.", "The sums over the modes are given whether or not the crystal survives to each temperature, and leave out anharmonicity and thermal expansion.", "The low modes, which move whole molecules or free atoms against one another, weren't tested against measurement.", "An instability between the calculated wavevectors could be missed, as could a weak one to a uniform strain.", "The Debye temperature is that of a Debye spectrum with the same mean frequency, and can lie far from the usual one, which rests on the sound waves.", "The dispersion's lines are in the reciprocal axes of the conventional cell, and run from Γ up to the wave that doubles the primitive cell. A point with * is interpolated, which is least sure for the lowest branches, and can make a real mode imaginary. At ζ = 0 the longitudinal modes have their shift for that direction. Only the lowest and the highest modes are listed, and … stands for the rest.", "Wavevectors q are in the reciprocal axes of the conventional cell.", "The values leave out spin–orbit coupling.", "The remaining notes are on the crystal's structure and ground state.", "In a crystal of molecules, the gap in r²SCAN+rVV10 was typically 35 to 45% narrower than by G₀W₀ in our tests."], "values": {"has_imaginary_modes": false, "highest_frequency_cm-1": 3643, "optical_frequencies_at_gamma_cm-1": [38, 47, 50, 56, 60, 62, 66, 67, 70, 70, 76, 79, 89, 91, 95, 107, 110, 111, 119, 121, 121, 127, 130, 135, 138, 145, 148, 152, 156, 160, 162, 164, 165, 168, 177, 183, 194, 194, 215, 224, 231, 234, 240, 245, 248, 260, 263, 263, 264, 276, 293, 348, 351, 376, 381, 387, 397, 471, 483, 486, 506, 525, 549, 562, 574, 628, 675, 714, 730, 742, 803, 809, 879, 994, 996, 1005, 1043, 1059, 1063, 1066, 1078, 1606, 1616, 1619, 1620, 1633, 1645, 1703, 1708, 3031, 3034, 3059, 3079, 3101, 3143, 3158, 3181, 3416, 3418, 3419, 3423, 3628, 3629, 3631, 3631], "highest_longitudinal_frequency_at_gamma_cm-1": 3643, "frequencies_at_zone_boundary_cm-1": {"q = (1/2, 0, 0)": [26, 32, 35, 40, 46, 49, 52, 56, 57, 60, 67, 68, 75, 79, 85, 88, 92, 96, 99, 111, 114, 119, 120, 122, 132, 134, 139, 143, 147, 152, 153, 154, 157, 162, 162, 165, 168, 177, 182, 194, 196, 219, 222, 228, 235, 239, 242, 249, 258, 260, 270, 272, 274, 307, 351, 353, 376, 379, 385, 399, 472, 483, 487, 507, 526, 550, 564, 574, 628, 680, 714, 730, 742, 803, 809, 879, 995, 995, 1005, 1043, 1059, 1063, 1073, 1094, 1606, 1615, 1619, 1626, 1633, 1645, 1703, 1708, 3032, 3034, 3073, 3080, 3102, 3145, 3158, 3181, 3416, 3418, 3419, 3442, 3628, 3629, 3631, 3641], "q = (0, 1/2, 0)": [32, 32, 41, 41, 48, 48, 60, 60, 65, 65, 70, 70, 75, 75, 83, 83, 93, 93, 101, 101, 111, 111, 124, 124, 124, 124, 134, 134, 140, 140, 156, 156, 159, 159, 169, 169, 180, 180, 198, 198, 211, 211, 221, 221, 235, 235, 247, 247, 259, 259, 280, 280, 282, 282, 351, 351, 374, 374, 392, 392, 481, 481, 494, 494, 546, 546, 562, 562, 653, 653, 703, 703, 782, 782, 850, 850, 996, 996, 1031, 1031, 1054, 1054, 1070, 1070, 1610, 1610, 1621, 1621, 1642, 1642, 1706, 1706, 3032, 3032, 3070, 3070, 3141, 3141, 3173, 3173, 3416, 3416, 3422, 3422, 3628, 3628, 3634, 3634], "q = (1/2, 1/2, 0)": [32, 32, 36, 36, 50, 50, 60, 60, 65, 65, 74, 74, 78, 78, 87, 87, 88, 88, 100, 100, 115, 115, 119, 119, 128, 128, 135, 135, 140, 140, 153, 153, 156, 156, 167, 167, 181, 181, 201, 201, 205, 205, 218, 218, 236, 236, 246, 246, 258, 258, 265, 265, 294, 294, 351, 351, 376, 376, 392, 392, 480, 480, 496, 496, 547, 547, 562, 562, 653, 653, 704, 704, 782, 782, 849, 849, 996, 996, 1030, 1030, 1056, 1056, 1071, 1071, 1609, 1609, 1622, 1622, 1641, 1641, 1706, 1706, 3032, 3032, 3070, 3070, 3136, 3136, 3174, 3174, 3416, 3416, 3424, 3424, 3628, 3628, 3635, 3635], "q = (0, 0, 1/2)": [34, 34, 37, 37, 50, 50, 53, 53, 60, 60, 66, 66, 80, 80, 87, 87, 102, 102, 108, 108, 116, 116, 126, 126, 137, 137, 140, 140, 143, 143, 148, 148, 155, 155, 163, 163, 177, 177, 201, 201, 208, 208, 218, 218, 236, 236, 248, 248, 259, 259, 279, 279, 287, 287, 351, 351, 376, 376, 394, 394, 478, 478, 501, 501, 543, 543, 561, 561, 646, 646, 734, 734, 766, 766, 839, 839, 1002, 1002, 1038, 1038, 1059, 1059, 1068, 1068, 1610, 1610, 1623, 1623, 1638, 1638, 1706, 1706, 3033, 3033, 3078, 3078, 3120, 3120, 3172, 3172, 3418, 3418, 3424, 3424, 3628, 3628, 3633, 3633], "q = (1/2, 0, 1/2)": [35, 35, 39, 39, 46, 46, 57, 57, 58, 58, 65, 65, 83, 83, 86, 86, 102, 102, 109, 109, 114, 114, 128, 128, 134, 134, 140, 140, 142, 142, 148, 148, 153, 153, 164, 164, 178, 178, 199, 199, 213, 213, 224, 224, 233, 233, 250, 250, 254, 254, 273, 273, 283, 283, 350, 350, 377, 377, 395, 395, 479, 479, 495, 495, 546, 546, 561, 561, 646, 646, 734, 734, 767, 767, 842, 842, 1001, 1001, 1038, 1038, 1056, 1056, 1066, 1066, 1611, 1611, 1625, 1625, 1638, 1638, 1706, 1706, 3033, 3033, 3083, 3083, 3126, 3126, 3170, 3170, 3418, 3418, 3420, 3420, 3628, 3628, 3631, 3631], "q = (1/2, 1/2, 1/2)": [39, 39, 50, 50, 51, 51, 56, 56, 57, 57, 68, 68, 77, 77, 89, 89, 99, 99, 101, 101, 115, 115, 122, 122, 130, 130, 132, 132, 148, 148, 152, 152, 157, 157, 165, 165, 174, 174, 194, 194, 211, 211, 215, 215, 240, 240, 250, 250, 258, 258, 276, 276, 276, 276, 351, 351, 376, 376, 394, 394, 483, 483, 496, 496, 552, 552, 554, 554, 650, 650, 705, 705, 812, 812, 812, 812, 1014, 1014, 1032, 1032, 1056, 1056, 1057, 1057, 1610, 1610, 1621, 1621, 1642, 1642, 1706, 1706, 3033, 3033, 3067, 3067, 3154, 3154, 3163, 3163, 3418, 3418, 3420, 3420, 3628, 3628, 3632, 3632], "q = (0, 1/2, 1/2)": [43, 43, 47, 47, 50, 50, 54, 54, 60, 60, 68, 68, 81, 81, 83, 83, 97, 97, 102, 102, 119, 119, 125, 125, 126, 126, 129, 129, 150, 150, 154, 154, 159, 159, 167, 167, 173, 173, 196, 196, 208, 208, 212, 212, 238, 238, 254, 254, 260, 260, 267, 267, 290, 290, 351, 351, 373, 373, 394, 394, 484, 484, 495, 495, 552, 552, 553, 553, 650, 650, 704, 704, 811, 811, 812, 812, 1014, 1014, 1031, 1031, 1056, 1056, 1060, 1060, 1610, 1610, 1620, 1620, 1642, 1642, 1706, 1706, 3033, 3033, 3068, 3068, 3148, 3148, 3166, 3166, 3418, 3418, 3422, 3422, 3629, 3629, 3632, 3632]}, "dispersion_cm-1": {"(ζ, 0, 0)": {"ζ = 0": [0, 0, 0, 38, 50, 50, 55, 60, 62, 66, 67, 70, 70, 76, 79, 89, 91, "…", 3442, 3628, 3629, 3631, 3641], "ζ = 1/4*": [16, 20, 29, 36, 47, 49, 56, 58, 60, 63, 67, 68, 72, 79, 81, "…", 3442, 3628, 3629, 3631, 3641], "ζ = 1/2": [26, 32, 35, 40, 46, 49, 52, 56, 57, 60, 67, 68, 75, 79, 85, "…", 3442, 3627, 3629, 3631, 3641]}, "(0, ζ, 0)": {"ζ = 0": [0, 0, 0, 38, 47, 50, 60, 60, 62, 66, 67, 70, 70, 78, 79, 89, 91, "…", 3423, 3628, 3629, 3631, 3637], "ζ = 1/4*": [19, 23, 34, 37, 46, 54, 56, 60, 62, 65, 68, 70, 71, 74, 85, "…", 3422, 3628, 3629, 3632, 3636], "ζ = 1/2": [32, 32, 41, 41, 48, 48, 60, 60, 65, 65, 70, 70, 75, 75, 83, 83, 93, 93, 101, 101, 111, 111, 124, 124, 124, 124, 134, 134, 140, 140, "…", 3173, 3173, 3416, 3416, 3422, 3422, 3628, 3628, 3634, 3634]}, "(0, 0, ζ)": {"ζ = 0": [0, 0, 0, 38, 49, 50, 55, 60, 62, 67, 70, 70, 76, 79, 86, 89, 91, "…", 3436, 3628, 3629, 3631, 3638], "ζ = 1/4*": [18, 20, 33, 42, 47, 48, 50, 58, 59, 66, 67, 70, 78, 80, 88, "…", 3432, 3628, 3629, 3631, 3636], "ζ = 1/2": [34, 34, 37, 37, 51, 51, 53, 53, 59, 59, 66, 66, 80, 80, 87, 87, 102, 102, 108, 108, 116, 116, 126, 126, 137, 137, 140, 140, 143, 143, "…", 3172, 3172, 3418, 3418, 3424, 3424, 3628, 3628, 3633, 3633]}}, "density_of_states": {"bin_width_cm-1": 200, "percent_of_modes": [37, 19, 7, 5, 3, 7, 0, 0, 7, 0, 0, 0, 0, 0, 0, 7, 0, 4, 4]}, "mean_frequency_cm-1": 877, "mean_frequency_by_element_cm-1": {"Sn": 93, "O": 410, "H": 1672, "Cl": 144}, "debye_temperature_of_the_mean_frequency_K": 1682, "widest_gap_cm-1": 1323, "branch_groups": [{"branches": 54, "range_cm-1": [0, 307], "kinetic_energy_percent": {"Cl": 44, "O": 30, "Sn": 22}}, {"branches": 2, "range_cm-1": [348, 355], "kinetic_energy_percent": {"O": 86, "H": 12}}, {"branches": 4, "range_cm-1": [373, 399], "kinetic_energy_percent": {"O": 81, "H": 16}}, {"branches": 4, "range_cm-1": [471, 509], "kinetic_energy_percent": {"H": 85, "O": 15}}, {"branches": 4, "range_cm-1": [525, 577], "kinetic_energy_percent": {"H": 92}}, {"branches": 8, "range_cm-1": [628, 879], "kinetic_energy_percent": {"H": 94}}, {"branches": 8, "range_cm-1": [992, 1098], "kinetic_energy_percent": {"H": 96}}, {"branches": 6, "range_cm-1": [1606, 1647], "kinetic_energy_percent": {"H": 93}}, {"branches": 2, "range_cm-1": [1703, 1708], "kinetic_energy_percent": {"H": 95}}, {"branches": 2, "range_cm-1": [3031, 3034], "kinetic_energy_percent": {"H": 91}}, {"branches": 6, "range_cm-1": [3059, 3181], "kinetic_energy_percent": {"H": 95}}, {"branches": 4, "range_cm-1": [3416, 3445], "kinetic_energy_percent": {"H": 94}}, {"branches": 4, "range_cm-1": [3627, 3643], "kinetic_energy_percent": {"H": 94}}], "zero_point_energy_meV_per_atom": 163.0, "vibrational_free_energy_meV_per_atom": {"50 K": 162, "100 K": 160, "200 K": 147, "298 K": 129, "600 K": 43, "1000 K": -115}, "vibrational_entropy_J_per_K_mol_atoms": {"50 K": 3.0, "100 K": 7.8, "200 K": 15.4, "298 K": 21.0, "600 K": 32.7, "1000 K": 42.7}, "isochoric_heat_capacity_J_per_K_mol_atoms": {"50 K": 4.8, "100 K": 8.9, "200 K": 13.0, "298 K": 15.1, "600 K": 18.5, "1000 K": 20.7}, "isochoric_specific_heat_at_298_K_J_per_g_K": 0.602, "mean_on_site_force_constant_N_per_m": {"Sn": 104, "O": 545, "H": 249, "Cl": 53}, "rms_displacement_along_one_axis_at_298_K_Å": {"Sn": 0.153, "O": 0.152, "H": 0.202, "Cl": 0.163}, "rms_displacement_along_one_axis_at_0_K_Å": {"Sn": 0.049, "O": 0.074, "H": 0.142, "Cl": 0.066}, "rms_displacement_by_axis_at_298_K_Å": {"Sn": {"a": 0.154, "b": 0.149, "c": 0.159}, "O": {"a": 0.157, "b": 0.15, "c": 0.15}, "H": {"a": 0.208, "b": 0.194, "c": 0.21}, "Cl": {"a": 0.174, "b": 0.157, "c": 0.157}}}, "structure": {"cell": {"a": 8.937, "b": 7.109, "c": 8.811, "beta": 113.43}, "sites": [["Sn", "4e", 0.1231, 0.2481, 0.473], ["O", "4e", 0.395, 0.1678, 0.0891], ["O", "4e", 0.4326, 0.7025, 0.5944], ["H", "4e", 0.3432, 0.7111, 0.038], ["H", "4e", 0.4013, 0.0279, 0.0983], ["H", "4e", 0.4528, 0.1984, 0.0157], ["H", "4e", 0.4905, 0.7476, 0.2067], ["Cl", "4e", 0.1962, 0.5007, 0.2061], ["Cl", "4e", 0.2244, 0.008, 0.324]], "relaxed_in": "r²SCAN+rVV10", "starting_structure": "a calculated one from the Materials Project"}, "ground_state": {"method": "r²SCAN+rVV10", "program": "dft", "energy_above_hull_meV_per_atom": 0, "magnetic_order": "none"}, "notes_on_the_results": {"notes": ["The zone's boundary is listed only where a wave doubles the cell. The softest mode there has 55% of its kinetic energy on Sn, 28% on Cl and 15% on O, and moves the atoms mostly along c."]}, "run_times": {"this_property": ["r²SCAN+rVV10 single point, 247 runs: from 9 s (36 atoms, 32 k-points) to 61 s (72 atoms, 16 k-points) on 16 vCPUs (Intel Xeon), summing to 1.7 h.", "r²SCAN DFPT permittivity and Born charges with their ground state (36 atoms, 24 k-points, further k-points of its own for the field's response): 25 s on 16 vCPUs (Intel Xeon).", "phonopy, phonon spectrum and thermal properties from given force constants (36 atoms): 13 s on 4 vCPUs (AMD EPYC).", "phonopy, phonon density of states from given force constants (36 atoms): 5 s on 4 vCPUs (AMD EPYC).", "phonopy, phonon dispersion from given force constants (36 atoms): 3 s on 4 vCPUs (AMD EPYC).", "Together these used 28 vCPU-hours."]}}